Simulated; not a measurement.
{"material": "amorphous SiO₂/largely crystalline HfO₂ with an oxide layer of 75% Ho and 25% Ce", "family": "dipole layers between amorphous silica and largely crystalline hafnia", "design": {"dopant": "Ho", "codopant": "Ce", "share": 25}, "added_cations_1e14_per_cm2": {"Ce": 1.81, "Ho": 5.44}, "method": "Learned potentials made this structure. NEP89 quenched the two films, and PET-MAD relaxed them, and then, with every mass set to 25 u, melted the middle of the stack at 5000 K, held it at 3200 K for 4.5 ps, cooled it to 1400 K in 9 ps and then to 100 K, and relaxed it. r²SCAN in our DFT code at 500 eV (PAW, Γ point, dipole correction) then relaxed it for up to 12 steps, towards 0.12 eV/Å. Atoms tagged 0 stayed where the potentials put them, and those tagged 2 moved as one body. The undoped stacks' and crystalline oxides' values were calculated beforehand in our DFT code, with the same PAW files. A threshold shift is the vacuum step of a blank, which is the same stack with a layer of HfO₂, less this stack's. The learned potential is poor for open 4f shells, so it melted Y in place of Ho, and only the DFT relaxation tells the two apart. There Ho is trivalent, with its 4f electrons held in the core, so their levels are left out of the gap.", "check_against_measurements": "This method missed its check: for six elements, differences between mean shifts were 0.32 V off, where 0.25 was allowed and predicting no change gives 0.44. That supports a large change's direction, and not its size. The other quantities are unchecked. No measured shift was compared for Ce. No measured shift was compared for Ho.", "limits": "There is no silicon channel, gate metal or fixed charge, and the layer was put at the interface by hand. The potentials have no explicit long-range electrostatics. PET-MAD's energies favour large dipoles more than r²SCAN's do, so it probably exaggerates differences between layers. The slab's free faces can set its gap. The melt's height is fixed by an assumed volume for each oxide, which the added thickness mostly repeats.", "note": "This is one small glass. Its step scatters from glass to glass by 0.6 to 1.2 V, depending on the layer, so only the mean of many is a prediction. A state's shares are as our DFT code divides it among the atoms, and another division would give other shares.", "caution": "Some of these results are doubtful; see the notes after them.", "zero_of_the_shifts": "The blank only adds HfO₂ to HfO₂, which should shift nothing, yet its vacuum step lies 0.26 ± 0.05 V from that of the stack with no layer, for an unknown cause. So the zero of these shifts is unsure by about that much, and those from the blank were mostly more negative than the measured ones.", "threshold_shift_of_all_cells_V": {"mean": -0.411, "standard_error": 0.067, "cells": 126, "mean_from_the_stack_with_no_layer": -0.133}, "r2SCAN": {"vacuum_step_hafnia_less_silica_eV": -2.042, "slab_gap_eV": 1.55, "highest_filled_state_shares": {"O": 0.95, "Si": 0.03, "Hf": 0.01, "Ce": 0.0, "Ho": 0.01}, "lowest_empty_state_shares": {"O": 0.05, "Si": 0.0, "Hf": 0.0, "Ce": 0.95, "Ho": 0.0}, "threshold_shift_V": 0.416, "largest_force_left_eV_per_angstrom": 0.089, "dopants": {"Ce": {"effective_coordination_number": 4.68, "oxygen_bond_angstrom": 2.2, "share_of_its_oxygens_on_Si": 0.3, "share_of_its_oxygens_on_Hf": 0.6}, "Ho": {"effective_coordination_number": 4.99, "oxygen_bond_angstrom": 2.228, "share_of_its_oxygens_on_Si": 0.5, "share_of_its_oxygens_on_Hf": 0.54}}, "Si_O_Si_bridges": 39, "oxygens_on_one_Si": 18, "O_O_bonds": 0}, "structure_from_the_learned_potentials": {"cell_angstrom": [10.5, 10.5, 29.0], "elements": "O Si O O O O O O O O O O O Si Si Si O O Si Si O O O O Si Si O Si Si O Si O Si O O O O Si O Si Si O O O Si O O O O O Si O O O O O O O Si O Si O Si O O Si Si Si Si O O O O Hf O O O Hf O O O Hf O O Hf O O Hf Hf O O Hf O O O O Hf O O O O Hf Hf O Hf O Hf Hf O Hf O O O Hf O O Hf O O Hf O O O Hf Hf O Hf O O O O Hf Hf O O Hf O O O O O Hf O O O Ce O O O O Ho Ho Ho O Ce O O Ho O O O O Ho Ho O", "tags": "100110001110111100110010000011100110110001111101011010011110000111001100121121222111221122211111122121222221211212221121221121112212211221112221111111111111111111111", "positions_angstrom": [[4.507, 9.678, 10.604], [8.002, 7.991, 5.921], [7.133, 3.147, 7.292], [7.903, 6.602, 9.372], [0.99, 6.38, 10.544], [8.863, 3.274, 5.384], [6.727, 7.056, 5.534], [1.797, 2.548, 8.371], [0.934, 9.394, 11.442], [4.774, 4.201, 12.402], [2.842, 8.004, 9.571], [3.029, 1.208, 6.457], [9.343, 0.43, 11.266], [4.35, 0.336, 11.694], [9.883, 1.897, 11.716], [5.253, 6.93, 13.967], [7.755, 9.486, 5.259], [6.931, 1.698, 5.035], [4.772, 5.551, 11.489], [1.789, 9.536, 12.82], [6.109, 5.636, 7.667], [7.339, 0.576, 7.395], [0.031, 2.638, 10.383], [2.779, 5.827, 8.273], [5.842, 5.8, 6.08], [6.678, 1.872, 8.162], [9.803, 2.257, 7.84], [6.895, 0.259, 5.837], [4.241, 8.774, 9.307], [0.309, 6.787, 13.379], [0.398, 5.848, 12.016], [10.271, 7.116, 8.052], [10.006, 3.238, 6.521], [0.653, 8.62, 16.424], [3.374, 5.562, 10.704], [5.298, 10.439, 5.839], [5.929, 5.303, 10.342], [9.139, 4.785, 15.934], [10.113, 4.796, 6.967], [2.876, 5.554, 6.673], [8.895, 7.682, 8.71], [7.01, 2.067, 9.7], [8.532, 2.58, 12.349], [5.001, 6.901, 12.321], [10.296, 9.905, 10.43], [0.594, 1.862, 12.755], [8.03, 8.326, 7.506], [5.6, 8.38, 14.509], [1.516, 6.285, 6.088], [4.009, 6.167, 14.754], [8.25, 2.551, 14.021], [4.183, 9.732, 8.004], [2.95, 0.218, 12.567], [0.881, 2.665, 5.872], [4.234, 6.1, 5.949], [9.373, 8.756, 9.807], [2.632, 8.234, 13.171], [0.491, 0.317, 9.246], [2.414, 6.452, 9.75], [3.01, 3.944, 6.479], [10.464, 6.344, 6.628], [6.355, 4.455, 5.265], [4.367, 0.51, 7.042], [9.315, 5.507, 11.904], [8.984, 3.892, 14.535], [6.332, 6.315, 9.117], [2.219, 2.569, 6.791], [7.271, 3.165, 5.679], [0.404, 1.916, 8.966], [5.426, 7.662, 9.187], [9.401, 7.14, 5.622], [5.075, 1.674, 7.945], [7.551, 10.111, 19.614], [9.265, 10.078, 23.537], [0.706, 1.324, 16.236], [5.21, 10.112, 18.447], [5.764, 8.614, 22.144], [9.11, 6.084, 19.845], [2.265, 0.837, 21.957], [2.266, 3.363, 22.145], [7.515, 0.872, 23.913], [5.923, 0.889, 19.8], [7.238, 5.022, 19.678], [2.474, 9.504, 18.859], [7.514, 7.496, 22.433], [4.013, 6.122, 23.905], [2.385, 7.131, 18.014], [3.885, 3.184, 18.542], [2.265, 10.08, 23.538], [4.016, 8.93, 23.965], [9.263, 0.832, 21.954], [7.77, 3.393, 18.626], [7.624, 2.05, 20.361], [2.093, 4.231, 18.968], [3.978, 1.77, 20.264], [3.428, 9.545, 16.146], [8.525, 6.456, 13.521], [4.015, 0.872, 23.908], [2.265, 8.613, 22.146], [8.194, 8.266, 13.065], [5.766, 6.089, 21.952], [2.485, 6.029, 19.694], [4.015, 2.247, 22.438], [9.265, 3.358, 22.149], [5.765, 4.831, 23.534], [7.512, 3.682, 23.964], [4.013, 7.498, 22.435], [2.08, 0.654, 19.895], [7.514, 8.93, 23.96], [3.949, 8.681, 17.779], [8.958, 6.32, 15.464], [0.516, 3.679, 23.964], [7.511, 7.424, 20.323], [5.766, 10.081, 23.537], [9.266, 8.609, 22.146], [0.512, 6.12, 23.914], [9.307, 0.638, 19.742], [3.995, 7.364, 20.321], [9.268, 6.082, 21.953], [10.097, 10.291, 15.735], [2.259, 6.086, 21.955], [4.015, 3.681, 23.963], [0.608, 6.974, 20.145], [0.594, 8.475, 18.463], [0.514, 7.492, 22.439], [0.102, 4.54, 16.514], [5.768, 6.413, 19.786], [5.683, 7.44, 18.025], [0.515, 8.929, 23.965], [7.514, 6.123, 23.905], [5.882, 2.482, 18.546], [2.264, 4.83, 23.537], [7.514, 2.245, 22.439], [9.084, 1.924, 18.2], [9.6, 4.329, 19.177], [0.515, 2.244, 22.438], [5.765, 3.364, 22.143], [4.055, 3.139, 16.591], [6.528, 5.848, 14.068], [0.518, 1.938, 20.22], [5.767, 0.838, 21.956], [9.265, 4.829, 23.537], [0.513, 0.87, 23.909], [2.449, 1.696, 18.169], [0.396, 9.866, 20.074], [7.617, 8.756, 17.827], [8.696, 1.085, 14.553], [9.312, 7.343, 18.302], [5.743, 0.484, 12.51], [6.638, 2.736, 14.006], [2.832, 1.183, 15.89], [1.844, 7.418, 14.911], [7.072, 9.788, 13.916], [4.167, 1.834, 11.064], [2.474, 2.875, 12.293], [1.391, 4.628, 12.443], [7.873, 4.258, 16.838], [0.511, 3.031, 17.942], [8.089, 9.457, 15.926], [4.406, 4.978, 19.37], [3.321, 2.582, 14.158], [0.866, 9.868, 14.134], [6.256, 2.578, 11.61], [4.979, 4.049, 14.76], [9.656, 9.952, 17.934]]}, "structure_after_r2SCAN": {"cell_angstrom": [10.5, 10.5, 29.0], "elements": "O Si O O O O O O O O O O O Si Si Si O O Si Si O O O O Si Si O Si Si O Si O Si O O O O Si O Si Si O O O Si O O O O O Si O O O O O O O Si O Si O Si O O Si Si Si Si O O O O Hf O O O Hf O O O Hf O O Hf O O Hf Hf O O Hf O O O O Hf O O O O Hf Hf O Hf O Hf Hf O Hf O O O Hf O O Hf O O Hf O O O Hf Hf O Hf O O O O Hf Hf O O Hf O O O O O Hf O O O Ce O O O O Ho Ho Ho O Ce O O Ho O O O O Ho Ho O", "tags": "100110001110111100110010000011100110110001111101011010011110000111001100121121222111221122211111122121222221211212221121221121112212211221112221111111111111111111111", "positions_angstrom": [[4.613, 9.704, 10.609], [8.002, 7.991, 5.921], [7.133, 3.147, 7.292], [7.924, 6.598, 9.371], [1.0, 6.388, 10.424], [8.863, 3.274, 5.384], [6.727, 7.056, 5.534], [1.797, 2.548, 8.371], [1.078, 9.33, 11.373], [4.885, 4.245, 12.334], [2.912, 8.022, 9.588], [3.029, 1.208, 6.457], [9.477, 0.397, 11.309], [4.447, 0.347, 11.715], [9.986, 1.891, 11.684], [5.355, 7.027, 13.898], [7.755, 9.486, 5.259], [6.931, 1.698, 5.035], [4.823, 5.597, 11.441], [1.844, 9.533, 12.812], [6.109, 5.636, 7.667], [7.339, 0.576, 7.395], [0.06, 2.635, 10.34], [2.779, 5.827, 8.273], [5.842, 5.8, 6.08], [6.678, 1.872, 8.162], [9.803, 2.257, 7.84], [6.895, 0.259, 5.837], [4.3, 8.804, 9.316], [0.342, 6.826, 13.187], [0.387, 5.856, 11.86], [10.271, 7.116, 8.052], [10.006, 3.238, 6.521], [1.144, 8.755, 16.19], [3.393, 5.599, 10.718], [5.298, 10.439, 5.839], [5.949, 5.325, 10.296], [9.581, 4.968, 15.689], [10.113, 4.796, 6.967], [2.876, 5.554, 6.673], [8.895, 7.682, 8.71], [7.025, 2.054, 9.7], [8.636, 2.593, 12.285], [5.049, 6.959, 12.266], [10.384, 9.864, 10.427], [0.72, 1.944, 12.691], [8.03, 8.326, 7.506], [5.763, 8.459, 14.443], [1.516, 6.285, 6.088], [4.135, 6.232, 14.689], [8.446, 2.71, 13.955], [4.183, 9.732, 8.004], [3.047, 0.191, 12.573], [0.881, 2.665, 5.872], [4.234, 6.1, 5.949], [9.405, 8.75, 9.813], [2.61, 8.26, 13.382], [0.53, 0.301, 9.231], [2.457, 6.479, 9.722], [3.01, 3.944, 6.479], [10.464, 6.344, 6.628], [6.355, 4.455, 5.265], [4.367, 0.51, 7.042], [9.295, 5.579, 11.75], [9.26, 4.068, 14.328], [6.359, 6.34, 9.088], [2.219, 2.569, 6.791], [7.271, 3.165, 5.679], [0.414, 1.894, 8.938], [5.48, 7.697, 9.168], [9.401, 7.14, 5.622], [5.075, 1.674, 7.945], [8.148, 10.303, 19.487], [9.864, 10.256, 23.325], [1.14, 1.503, 16.07], [5.824, 10.148, 18.402], [6.363, 8.793, 21.932], [9.705, 6.24, 19.639], [2.863, 1.016, 21.745], [2.864, 3.541, 21.933], [8.114, 1.05, 23.701], [6.504, 1.047, 19.614], [7.833, 5.183, 19.504], [3.034, 9.698, 18.597], [8.113, 7.674, 22.222], [4.612, 6.301, 23.693], [2.936, 7.31, 17.798], [4.418, 3.344, 18.392], [2.864, 10.258, 23.326], [4.615, 9.109, 23.753], [9.862, 1.01, 21.742], [8.322, 3.543, 18.453], [8.212, 2.236, 20.16], [2.637, 4.45, 18.699], [4.55, 1.94, 20.056], [4.209, 10.032, 16.07], [8.617, 6.581, 13.382], [4.614, 1.05, 23.696], [2.864, 8.791, 21.934], [8.246, 8.38, 12.941], [6.364, 6.267, 21.74], [3.057, 6.221, 19.481], [4.613, 2.426, 22.226], [9.863, 3.536, 21.937], [6.364, 5.01, 23.322], [8.11, 3.86, 23.752], [4.612, 7.677, 22.223], [2.636, 0.822, 19.69], [8.112, 9.108, 23.748], [4.519, 8.874, 17.532], [9.285, 6.504, 15.289], [1.115, 3.857, 23.752], [8.086, 7.6, 20.079], [6.364, 10.259, 23.325], [9.865, 8.788, 21.934], [1.111, 6.298, 23.702], [9.896, 0.827, 19.541], [4.581, 7.535, 20.115], [9.867, 6.26, 21.741], [10.413, 10.529, 15.607], [2.858, 6.265, 21.743], [4.614, 3.86, 23.751], [1.196, 7.164, 19.949], [1.164, 8.65, 18.226], [1.113, 7.671, 22.227], [0.633, 4.808, 16.121], [6.332, 6.551, 19.581], [6.24, 7.559, 17.82], [1.114, 9.107, 23.753], [8.113, 6.301, 23.693], [6.439, 2.62, 18.336], [2.863, 5.009, 23.325], [8.112, 2.423, 22.227], [9.674, 2.109, 17.996], [10.193, 4.505, 18.935], [1.114, 2.422, 22.226], [6.363, 3.543, 21.931], [4.509, 3.277, 16.452], [6.654, 5.966, 13.995], [1.095, 2.126, 20.025], [6.366, 1.017, 21.744], [9.864, 5.008, 23.325], [1.111, 1.048, 23.697], [2.928, 1.91, 18.002], [0.979, 10.047, 19.852], [8.139, 8.869, 17.763], [8.908, 1.304, 14.597], [9.905, 7.473, 18.095], [5.846, 0.528, 12.537], [6.84, 2.906, 13.967], [3.276, 1.415, 15.789], [1.785, 7.063, 14.862], [7.24, 9.879, 13.92], [4.271, 1.846, 11.082], [2.565, 2.945, 12.222], [1.371, 4.65, 12.333], [8.441, 4.418, 16.701], [1.042, 3.273, 17.674], [8.43, 9.576, 15.83], [4.962, 5.12, 19.217], [3.524, 2.742, 14.055], [0.759, 10.06, 13.894], [6.339, 2.593, 11.602], [5.17, 4.192, 14.605], [10.154, 10.09, 17.765]]}, "notes_on_the_results": {"known_limit": "Where our DFT code holds a lanthanide's 4f shell in the core, it uses pslibrary's PAW files with an added f projector. That projector was set by agreement with VASP, so a repeat in VASP isn't wholly independent. "}, "run_times": ["melt and quench of 2 cells with the learned potential PET-MAD, 64 runs (165 atoms): 2,097 to 5,542 s each on 4 vCPUs (AMD EPYC, Intel Xeon).", "r²SCAN relaxation in our DFT code, 128 runs (165 atoms): 341 to 6,477 s each on 16 vCPUs (AMD EPYC, Intel Xeon).", "HSE06 single point in our DFT code, 4 runs (165 atoms): 601 to 777 s each on 16 vCPUs (AMD EPYC)."]}